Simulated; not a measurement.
{"formula": "Ru2CrGa", "space_group": "Fm-3m", "property": "magnetic ground state among collinear orders", "method": {"name": "r²SCAN", "program": "dft", "known_error": "On metals of V to Ni other than oxides and halides in our tests, it told rightly whether a magnet has a net moment or is an antiferromagnet in 82 of 96, made strong magnets' net moments 14% too large on average, and gave moments to 13 of 22 that have no magnetic order. Its competing phases and elements may have used one too. Put on one zero, their energies agreed within 0.13 meV per atom in nine of ten, but about one magnetic run in fifty ended in another state."}, "notes": ["The moments are spins alone, and a site's is that within a sphere whose radius is about 0.4 of its atom's shortest bond.", "Plain r²SCAN's moments in the antiferromagnetic metals that we tested were about right where the measured ones are large, but 1 to 2 μB too high where those are about 2 μB or less. Plain r²SCAN also gives moments, small or large, to many metals that have no magnetic order."], "caution": "Some of these results are doubtful; see the notes after them.", "structure": {"cell": {"a": 5.96}, "sites": [["Ru", "8c", 0.25, 0.25, 0.25], ["Cr", "4a", 0, 0, 0], ["Ga", "4b", 0.5, 0.5, 0.5]], "relaxed_in": "r²SCAN", "starting_structure": "a calculated one from the Open Quantum Materials Database"}, "values": {"magnetic_order": "antiferromagnetic", "kind_of_order_is_decided_in_this_method": true, "net_moment_μB_per_formula_unit": 0.0, "site_moments_μB": {"Cr": [1.93, -1.93]}, "list_of_orders": [{"order": "the ground state's order (spins opposed in 2/3 of the Cr–Cr pairs at 4.22 Å and none at 5.96 Å)", "energy_meV_per_magnetic_atom": -13.6}, {"order": "spins opposed in 2/3 of the Cr–Cr pairs at 4.22 Å and 1/3 at 5.96 Å", "energy_meV_per_magnetic_atom": -12.4}, {"order": "parallel spins", "energy_meV_per_magnetic_atom": 0}, {"order": "spins opposed in half of the Cr–Cr pairs at 4.22 Å and all at 5.96 Å", "energy_meV_per_magnetic_atom": 29}]}, "ground_state": {"method": "r²SCAN", "program": "dft", "energy_above_hull_meV_per_atom": 0}, "notes_on_the_results": {"notes": ["By their coarse meshes of k-points, the list's energies can be several meV off.", "Spins are opposed in 2/3 of the Cr–Cr pairs at 4.21 Å and in none at 5.96 Å. The spins form alternating (100) layers, 3.0 Å apart.", "This is the lowest state found from nine collinear starts. The list's distances and energies, per Cr, are from rougher runs with fewer k-points, on the structure relaxed from parallel spins. With the two compared states relaxed and with the full k-points, this state lies 13.8 meV per Cr below parallel spins. The list leaves out the state without moments, which lies at +461.", "In its magnetic order, a distortion strains the crystal by up to 0.3%, which is averaged out in the structure that is given."]}}